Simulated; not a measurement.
{"formula": "NiMnIn2O6", "space_group": "P2_1/c", "property": "surface energy and band edges", "of": {"face": "(0 1 0)", "termination": "O, with O at 0.09 Å and InO at 0.78 Å beneath it as cut"}, "method": {"name": "r²SCAN+U (U = 2.4 eV on Ni and 1.7 eV on Mn) on a slab, with HSE06 for the band edges that are marked so", "program": "dft", "known_error": "Magnets with a gap are untested, and on ten faces of other crystals ionisation energies were on average 0.8 eV too low in r²SCAN and 0.4 eV off in HSE06, and up to 1.7 and 1.1 too low. No slab in those tests had a U."}, "notes": ["The slab was started in the crystal's magnetic order, and no other was tried at the face.", "The band edges are the crystal's own, and leave out the face's states in the gap.", "The moments are sizes, for each element's outermost atoms, however deep those lie. Each is within a sphere whose radius is about 0.4 of its atom's shortest bond, so a change in that bond at the face changes the value by that alone.", "The cut breaks 15.4 In–O (2.17 to 2.41 Å), 5.1 Mn–O (1.91 Å) and 5.1 Ni–O (2.02 Å) bonds per nm², for the two new faces together.", "With a U, the d or f electrons at a face may have several states, and no other was sought.", "The slab is bare and stoichiometric. A learned potential (PET-OMat) chose its cut and starting positions, from which r²SCAN+U relaxed it, with its middle held. A reconstruction may have been missed.", "The remaining notes are on the crystal's structure and ground state.", "In our tests on oxides, the gap in r²SCAN with a U missed measured ones by 0.5 eV on average, and was about as often too wide as too narrow.", "r²SCAN+U can choose the wrong magnetic order, or give one to a crystal that really has none."], "structure": {"cell": {"a": 5.139, "b": 5.352, "c": 9.136, "beta": 124.02}, "sites": [["Ni", "2a", 0, 0, 0], ["Mn", "2d", 0.5, 0, 0.5], ["In", "4e", 0.2246, 0.0631, 0.7472], ["O", "4e", 0.1406, 0.1896, 0.4377], ["O", "4e", 0.2448, 0.7062, 0.4281], ["O", "4e", 0.3882, 0.0577, 0.2621]], "relaxed_in": "r²SCAN+U (U = 2.4 eV on Ni and 1.7 eV on Mn)", "starting_structure": "a calculated one from the Materials Project", "slab": {"atoms": 60, "thickness_A": 16.1, "surface_cell": {"a": 5.14, "b": 7.57, "gamma": 90.2}}}, "values": {"surface_energy_J_per_m2": 1.56, "ionisation_energy_eV": 6.51, "electron_affinity_eV": 4.73, "ionisation_energy_hse06_eV": 7.04, "electron_affinity_hse06_eV": 4.31, "gap_at_face_eV": 1.38, "empty_surface_states_below_conduction_bottom_eV": 0.41, "tensile_surface_stress_averaged_over_directions_N_per_m": 1.2, "outer_atoms_move_out_from_slab_middle_A": {"O": -0.14}, "moment_within_spheres_of_topmost_atoms_μB": {"Ni": 1.63, "Mn": 2.63}, "their_moment_within_spheres_in_the_crystal_μB": {"Ni": 1.66, "Mn": 2.74}}, "ground_state": {"method": "r²SCAN+U", "program": "dft", "energy_above_hull_meV_per_atom": 43, "magnetic_order": "ferromagnetic"}, "notes_on_the_results": {"notes": ["Relaxing forms new In–O bonds of 2.14 Å in place of severed ones."]}, "run_times": {"this_property": ["The learned potential PET-OMat, first guess at the structure, which DFT may not use (20 atoms): 10 s on 4 vCPUs (Intel Xeon).", "The learned potential PET-OMat, screening and relaxations of candidate slabs, 4 runs: from 96 s (at most 96 atoms, 1 face) to 11 min (at most 200 atoms, 1 face) on 16 vCPUs (AMD EPYC), summing to 23 min.", "r²SCAN+U relaxation in a fixed cell, 2 runs (spin-polarised, cell with vacuum, 5 steps): 40 s (40 atoms, 12 k-points) and 2.4 min (80 atoms, 6 k-points) on 16 vCPUs (AMD EPYC).", "r²SCAN+U single point (80 atoms, 12 k-points, spin-polarised, cell with vacuum): 7 s on one H100 GPU.", "r²SCAN+U single point, 3 runs (spin-polarised): from 22 s (20 atoms, 60 k-points) to 99 s (40 atoms, 12 k-points, cell with vacuum) on 4 vCPUs, summing to 3.0 min.", "r²SCAN+U relaxation in a fixed cell, 4 runs (spin-polarised, cell with vacuum, 6 steps): from 92 s (60 atoms, 12 k-points) to 9.9 min (120 atoms, 15 k-points) on 16 vCPUs (AMD EPYC), summing to 17 min.", "r²SCAN+U single point, 14 runs (spin-polarised): from 17 s (40 atoms, 32 k-points) to 14 min (60 atoms, 121 k-points, cell with vacuum) on 16 vCPUs (AMD EPYC), summing to 41 min.", "r²SCAN+U single point (20 atoms, 4×4×4 k-mesh, spin-polarised): 27 s on 4 vCPUs (AMD EPYC).", "r²SCAN+U single point (120 atoms, 66 k-points, spin-polarised, cell with vacuum): 18 min on 32 vCPUs (AMD EPYC).", "r²SCAN+U single point with band energies, 3 runs (spin-polarised, cell with vacuum): from 2.7 min (60 atoms, 12 k-points, bands at 29 k-points) to 12 min (120 atoms, 18 k-points, bands at 22 k-points) on 16 vCPUs (AMD EPYC), summing to 20 min.", "r²SCAN+U single point with band energies (20 atoms, 36 k-points, bands at 1 k-point, spin-polarised): 19 s on 4 vCPUs (AMD EPYC).", "HSE06 single point with band energies (20 atoms, 36 k-points, bands at 8 k-points, spin-polarised): 48 s on 16 vCPUs (AMD EPYC).", "HSE06 single point, 3 runs (6 k-points, spin-polarised, cell with vacuum): from 2.4 min (40 atoms) to 14 min (80 atoms) on 16 vCPUs (AMD EPYC), summing to 27 min.", "Together these used 45 vCPU-hours and 7 s of an H100.", "These runs were for 4 cuts of its faces together."]}}